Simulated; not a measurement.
{"formula": "WPd14Cu", "space_group": "P4/mmm", "property": "Bader charges", "method": {"name": "r²SCAN, with Bader's analysis of the density", "program": "our DFT code", "known_error": "In our tests on over 100 crystals, our DFT code's and VASP's mean charges of an element differed by 0.01 e in the median, and by about 0.3 e at most, in perchlorates, where our DFT code's match a calculation with all the electrons."}, "notes": ["Sites are numbered by element in the order of the structure's list, and are given only where an element's atoms differ by 0.05 e or more.", "A Bader charge is not an oxidation state: in a salt it's usually smaller, and in an alloy it also counts how the atoms share the space.", "Our own script averages the atoms' charges, and gives any maximum of the density on a bond between two like atoms of a non-metal or metalloid to those atoms.", "Electrons between the atoms, as in an electride, count as an atom's unless the density has a maximum there.", "The values leave out spin–orbit coupling."], "structure": {"cell": {"a": 5.543, "c": 7.671}, "sites": [["W", "1a", 0, 0, 0], ["Pd", "1b", 0, 0, 0.5], ["Pd", "1d", 0.5, 0.5, 0.5], ["Pd", "2e", 0, 0.5, 0.5], ["Pd", "2f", 0, 0.5, 0], ["Pd", "8r", 0.2482, 0.2482, 0.2404], ["Cu", "1c", 0.5, 0.5, 0]], "relaxed_in": "r²SCAN", "starting_structure": "a calculated one from the Alexandria database"}, "values": {"mean_charges_e": {"W": 1.24, "Pd": -0.11, "Cu": 0.32}, "charges_of_unlike_sites_e": {"Pd1": 0.01, "Pd2": -0.1, "Pd3": -0.05, "Pd4": -0.17, "Pd5": -0.13}, "mean_basin_volumes_Å3": {"W": 13.4, "Pd": 15.1, "Cu": 11.2}}, "ground_state": {"method": "r²SCAN", "program": "our DFT code", "energy_above_hull_meV_per_atom": 17, "magnetic_order": "none"}, "run_times": {"this_property": ["Our DFT code, r²SCAN single point with Bader charges (16 atoms, 864 k-points): 63 s on 16 vCPUs (Intel Xeon)."]}}